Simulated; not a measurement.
{"series": "Ir(CH2CHCHCH2)(Cp)* + O* → Ir(cyclo[CCHCHCHCH])(CH2CHCHCH2)* + OH* (Cp is cyclopentadienyl, C5H5), on the clean faces of conductors", "what_changes": "the face", "about": "These values are gathered from the members' own records, and the series may have further members that aren't given here. A pair of members is compared in the methods that have both. The methods disagree on it if two put it in opposite orders, each by more than any stated margin, and it's otherwise too close to tell if one is within that margin. Signs are counted likewise. A percentage is null where the mean size is within the margin. Agreement between methods doesn't show that they're right.", "quantities": [{"quantity": "the reaction's energy, in eV", "methods_and_checks": ["Plane-wave PAW DFT. rev-vdW-DF2 made the structures and vibrations, from starts that learned potentials proposed, and r²SCAN+rVV10, optB88-vdW and RPBE are single points on those structures. optB88-vdW is close kin to rev-vdW-DF2, so their agreement shows little, and RPBE has no dispersion, so it binds large fragments too weakly. A star marks what is adsorbed. Each fragment is alone in its cell on a clean face, where a film that grows is crowded and rough. Energies are electronic, with no zero-point energy unless they say so. Against 9 binding energies of H, O and small molecules on Ru, Rh and Ir, derived from measurements, the mean absolute error was 0.33 eV (29% of the mean size) in rev-vdW-DF2, 0.49 (43%) in r²SCAN+rVV10, 0.33 (29%) in optB88-vdW and 0.29 (25%) in RPBE. In rev-vdW-DF2, all of them were too strong. RPBE's error is mostly that of NH₃ and two alkanes, which it binds too weakly or not at all. In rev-vdW-DF2, 7 differences between them of over 0.2 eV (0.61 on average) were 25% off, and 100% had the right sign. So rev-vdW-DF2 missed our pass mark (0.2 eV and 25%, with differences under 50% off and 85% right in sign). Trends between faces are barely tested. No measured case had a halogen, a precursor or a large ligand, or was on Mo or a compound. In all 26 whole reactions that were checked against tabulated enthalpies (of metal halides, carbonyls and RuO₄), all four methods put the way from the gaseous precursor to the film too far uphill, by a mean 1.6 to 1.9 eV a molecule (47% to 57% of the mean size). Their spread doesn't show this error, and how it's shared among the steps is unknown."], "members": [{"member": "Ir(100)", "note": "Ir(CH2CHCHCH2)(Cp)* is taken as it lands from the gas, with no full bond from its Ir to the slab. A form with one may be much lower, and may be the one in which it lands on another face. Ir(cyclo[CCHCHCHCH])(CH2CHCHCH2)* has a ring that lies on the slab, and holds its Ir by only one carbon, so it's well on the way to splitting.", "rev-vdW-DF2": -4.28, "r²SCAN+rVV10": -4.62, "optB88-vdW": -4.16, "RPBE": -3.4}, {"member": "Ir(111)", "note": "Ir(CH2CHCHCH2)(Cp)* is taken as it lands from the gas, with no full bond from its Ir to the slab. A form with one may be much lower, and may be the one in which it lands on another face. Ir(cyclo[CCHCHCHCH])(CH2CHCHCH2)* has a ring that lies on the slab, and holds its Ir by only one carbon, so it's well on the way to splitting.", "rev-vdW-DF2": -2.87, "r²SCAN+rVV10": -3.28, "optB88-vdW": -2.65, "RPBE": -1.52}, {"member": "Ir(211)", "note": "Ir(cyclo[CCHCHCHCH])(CH2CHCHCH2)* has a ring that lies on the slab, and holds its Ir by only one carbon, so it's well on the way to splitting.", "rev-vdW-DF2": -1.57, "r²SCAN+rVV10": -1.7, "optB88-vdW": -1.53, "RPBE": -1.73}], "agreement": {"margin": 0.05, "all methods but RPBE": {"on_each_member's_sign": {"agree": 3, "disagree": 0}, "on_each_pair's_order": {"agree": 3, "disagree": 0}}, "all methods": {"on_each_member's_sign": {"agree": 3, "disagree": 0}, "on_each_pair's_order": {"agree": 2, "disagree": 1}}, "r²SCAN+rVV10 against rev-vdW-DF2": {"on_each_member's_sign": {"agree": 3, "disagree": 0}, "on_each_pair's_order": {"agree": 3, "disagree": 0}, "mean_difference": -0.293, "mean_absolute_difference_as_percent_of_the_mean_size": 10.1, "mean_absolute_difference_in_changes_between_members_as_percent_of_their_mean_size": 10.3}, "optB88-vdW against rev-vdW-DF2": {"on_each_member's_sign": {"agree": 3, "disagree": 0}, "on_each_pair's_order": {"agree": 3, "disagree": 0}, "mean_difference": 0.127, "mean_absolute_difference_as_percent_of_the_mean_size": 4.4, "mean_absolute_difference_in_changes_between_members_as_percent_of_their_mean_size": 6.6}, "RPBE against rev-vdW-DF2": {"on_each_member's_sign": {"agree": 3, "disagree": 0}, "on_each_pair's_order": {"agree": 2, "disagree": 1}, "mean_difference": 0.69, "mean_absolute_difference_as_percent_of_the_mean_size": 27.4, "mean_absolute_difference_in_changes_between_members_as_percent_of_their_mean_size": 55.7}}}, {"quantity": "the barrier, as the rise from the reactants to the highest of them, the top and the products, in eV", "methods_and_checks": ["Plane-wave PAW DFT. rev-vdW-DF2 made the structures and vibrations, from starts that learned potentials proposed, and r²SCAN+rVV10, optB88-vdW and RPBE are single points on those structures. optB88-vdW is close kin to rev-vdW-DF2, so their agreement shows little, and RPBE has no dispersion, so it binds large fragments too weakly. A star marks what is adsorbed. Each fragment is alone in its cell on a clean face, where a film that grows is crowded and rough. Energies are electronic, with no zero-point energy unless they say so. Against 15 barriers of small molecules on Ru, Rh, Ir and NiAl, derived from measurements (three are those of functionals that match molecular beams, one of them RPBE), the mean absolute error was 0.41 eV (46% of the mean size) in rev-vdW-DF2, 0.50 (55%) in r²SCAN+rVV10, 0.35 (39%) in optB88-vdW and 0.16 (18%) in RPBE. On average rev-vdW-DF2 put the 7 from the gas 0.56 eV (77%) too low, the 5 splittings on the surface 0.29 eV (31%) too low and the 3 recombinations 0.28 eV (22%) too high. In rev-vdW-DF2, 29 differences between them of over 0.2 eV (0.87 on average) were 58% off, and 86% had the right sign. So rev-vdW-DF2 missed our pass mark (0.2 eV and 25%, with differences under 50% off and 85% right in sign). RPBE met it. Trends between faces are barely tested. No measured case had a halogen, a precursor or a large ligand, or was on Mo or a silicide. In all 26 whole reactions that were checked against tabulated enthalpies (of metal halides, carbonyls and RuO₄), all four methods put the way from the gaseous precursor to the film too far uphill, by a mean 1.6 to 1.9 eV a molecule (47% to 57% of the mean size). Their spread doesn't show this error, and how it's shared among the steps is unknown."], "members": [{"member": "Ir(100)", "note": "Ir(CH2CHCHCH2)(Cp)* is taken as it lands from the gas, with no full bond from its Ir to the slab. A form with one may be much lower, and may be the one in which it lands on another face. Ir(cyclo[CCHCHCHCH])(CH2CHCHCH2)* has a ring that lies on the slab, and holds its Ir by only one carbon, so it's well on the way to splitting.", "rev-vdW-DF2": 0.15, "r²SCAN+rVV10": 0.14, "optB88-vdW": 0.17, "RPBE": 0.36}, {"member": "Ir(111)", "note": "Ir(CH2CHCHCH2)(Cp)* is taken as it lands from the gas, with no full bond from its Ir to the slab. A form with one may be much lower, and may be the one in which it lands on another face. Ir(cyclo[CCHCHCHCH])(CH2CHCHCH2)* has a ring that lies on the slab, and holds its Ir by only one carbon, so it's well on the way to splitting. ", "rev-vdW-DF2": 0.75, "r²SCAN+rVV10": 0.87, "optB88-vdW": 0.76, "RPBE": 0.71}, {"member": "Ir(211)", "note": "Ir(cyclo[CCHCHCHCH])(CH2CHCHCH2)* has a ring that lies on the slab, and holds its Ir by only one carbon, so it's well on the way to splitting. ", "rev-vdW-DF2": 1.34, "r²SCAN+rVV10": 1.49, "optB88-vdW": 1.25, "RPBE": 1.07}], "agreement": {"margin": 0.05, "all methods but RPBE": {"on_each_member's_sign": {"agree": 3, "disagree": 0}, "on_each_pair's_order": {"agree": 3, "disagree": 0}}, "all methods": {"on_each_member's_sign": {"agree": 3, "disagree": 0}, "on_each_pair's_order": {"agree": 3, "disagree": 0}}, "r²SCAN+rVV10 against rev-vdW-DF2": {"on_each_member's_sign": {"agree": 3, "disagree": 0}, "on_each_pair's_order": {"agree": 3, "disagree": 0}, "mean_difference": 0.0867, "mean_absolute_difference_as_percent_of_the_mean_size": 12.5, "mean_absolute_difference_in_changes_between_members_as_percent_of_their_mean_size": 13.4}, "optB88-vdW against rev-vdW-DF2": {"on_each_member's_sign": {"agree": 3, "disagree": 0}, "on_each_pair's_order": {"agree": 3, "disagree": 0}, "mean_difference": -0.02, "mean_absolute_difference_as_percent_of_the_mean_size": 5.4, "mean_absolute_difference_in_changes_between_members_as_percent_of_their_mean_size": 9.2}, "RPBE against rev-vdW-DF2": {"on_each_member's_sign": {"agree": 3, "disagree": 0}, "on_each_pair's_order": {"agree": 3, "disagree": 0}, "mean_difference": -0.0333, "mean_absolute_difference_as_percent_of_the_mean_size": 23.2, "mean_absolute_difference_in_changes_between_members_as_percent_of_their_mean_size": 40.3}}}]}